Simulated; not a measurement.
{"series": "Capture at the levels of In_Si–Pt_Si in silicon", "what_changes": "the charge", "about": "These values are gathered from the members' own records, and the series may have further members that aren't given here. A pair of members is compared in the methods that have both. The methods disagree on it if two put it in opposite orders, each by more than any stated margin, and it's otherwise too close to tell if one is within that margin. Signs are counted likewise. A percentage is null where the mean size is within the margin. Agreement between methods doesn't show that they're right.", "quantities": [{"quantity": "the level above the valence band, in eV", "methods_and_checks": ["DFT, in supercells of 120 to 224 sites, with the screened hybrid HSE06, r²SCAN with 1/ε∞ of exact exchange (DD-r²SCAN), the middle-range hybrid HISS and plain r²SCAN. Each has its own band edges and its own curves, along the line between the two charges' minima. A small v is a vacancy. HSE06's levels passed their lab check, missing 55 measured ones, mostly in Si, Ge and GaN, by 0.13 eV on average (10% of the gap), while HISS's and r²SCAN's failed it. HSE06's differences within a host missed by 0.14 eV, nearly their own mean size, its only three in oxides were about 0.4 eV too shallow, and no gate oxide or silicon nitride was checked."], "members": [{"member": "(+1/0)", "note": "Its own record has further notes.", "HSE06": 0.4, "DD-r²SCAN": 0.39, "HISS": 0.49, "r²SCAN": 0.27}, {"member": "(0/-1)", "note": "Its own record has further notes.", "DD-r²SCAN": 0.72, "r²SCAN": 0.56}]}, {"quantity": "the mean of the two charges' relaxation energies, in eV", "methods_and_checks": ["DFT, in supercells of 120 to 224 sites, with the screened hybrid HSE06, r²SCAN with 1/ε∞ of exact exchange (DD-r²SCAN), the middle-range hybrid HISS and plain r²SCAN. Each has its own band edges and its own curves, along the line between the two charges' minima. A small v is a vacancy. These missed their lab check: 20 in HSE06, mostly in GaN, were too large by 0.17 eV on average (53% of their mean), as an offset and not a factor, though changes within a host were good to 28%."], "members": [{"member": "(+1/0)", "note": "Its own record has further notes.", "HSE06": 0.14, "DD-r²SCAN": 0.13, "HISS": 0.17, "r²SCAN": 0.1}, {"member": "(0/-1)", "note": "Its own record has further notes.", "HSE06": 0.16, "DD-r²SCAN": 0.16, "HISS": 0.19, "r²SCAN": 0.13}], "agreement": {"margin": 0.03, "all methods": {"on_each_member's_sign": {"agree": 2, "disagree": 0}, "on_each_pair's_order": {"agree": 0, "disagree": 0}}, "DD-r²SCAN against HSE06": {"on_each_member's_sign": {"agree": 2, "disagree": 0}, "on_each_pair's_order": {"agree": 0, "disagree": 0}, "mean_difference": -0.005, "mean_absolute_difference_as_percent_of_the_mean_size": 3.3, "mean_absolute_difference_in_changes_between_members_as_percent_of_their_mean_size": null}, "HISS against HSE06": {"on_each_member's_sign": {"agree": 2, "disagree": 0}, "on_each_pair's_order": {"agree": 0, "disagree": 0}, "mean_difference": 0.03, "mean_absolute_difference_as_percent_of_the_mean_size": 20.0, "mean_absolute_difference_in_changes_between_members_as_percent_of_their_mean_size": null}, "r²SCAN against HSE06": {"on_each_member's_sign": {"agree": 2, "disagree": 0}, "on_each_pair's_order": {"agree": 0, "disagree": 0}, "mean_difference": -0.035, "mean_absolute_difference_as_percent_of_the_mean_size": 23.3, "mean_absolute_difference_in_changes_between_members_as_percent_of_their_mean_size": null}}}, {"quantity": "the classical barrier to capturing an electron, in eV, where the level is in the gap and the curves give one under 2.5"}]}